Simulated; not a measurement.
{"material": "CuZn", "family": "compounds of solder joints and wire bonds", "design": {"compound": "CuZn", "pad": "Cu", "solder": "Zn"}, "formula": "CuZn", "started_from": "a measured structure of the plain compound (Wyckoff, Crystal Structures, volume 1, 1963; Crystallography Open Database 9008814)", "space_group_of_that_start": "Pm-3m", "method": "r²SCAN, at 0 K, with the cell and atoms relaxed and without spin–orbit coupling", "check_against_measurements": {"summary": "For plain compounds the change of volume passed its check against diffraction, where differences between two missed by 1.6 percentage points (root mean square, 106 crystals), or 2.1 for those of Fe and Co (19). Differences in the heat missed calorimetry's by 11 kJ for each mole of atoms on 44 crystals, and by 9 on 8 of Fe and Co. Young's modulus was compared with measurements on 15, one of them calculated in another structure, while Fe₃Al, tried later, gave no value. The energy above rivals is unchecked.", "properties": {"change of volume": {"bar": "met", "least_change_taken_as_resolved": "2.2 percentage points"}, "heat of reaction": {"bar": "missed, with an error in a change of 11 kJ for each mole of atoms, against a bar of 8 and 27 for predicting no change", "least_change_taken_as_resolved": "11.1 kJ/mol of atoms"}, "Young's modulus": {"bar": "missed, with an error in a ratio of a factor of 1.33, against a bar of 1.22 and 1.58 for predicting no change", "least_change_taken_as_resolved": "34%"}}}, "warnings": "The compound is in the lowest of the ordered structures that were tried, which isn't always the one that is known, and it may form only when hot or under pressure. Most measured compounds of Cu, Ni, Fe and Co give out more heat than is calculated, so a positive heat needn't mean that one doesn't form. The rivals are the elements and a list of binary compounds, calculated in the same way, with no solid solutions or ternary compounds. Phonons aren't tested.", "volume_change_on_forming_from_the_solid_elements_percent": -3.83, "heat_of_formation_kJ_per_mole_of_atoms": -10.43, "energy_above_its_rivals_kJ_per_mole_of_atoms": -0.68, "rivals_lowest_mixture_by_shares_of_the_atoms": {"Cu": 0.188, "Cu5Zn8": 0.812}, "largest_move_of_an_atom_on_relaxing_angstrom": 0.0, "largest_strain_of_the_cells_shape_percent": 0.0, "passes_the_test_of_stability": true, "test_of_stability": "On relaxing, no atom moves by over 0.6 Å and the cell's shape strains by at most 12%. The crystal also lies at most 5 kJ for each mole of atoms above its rivals, or, if the compound without additives already lies above its own rivals, at most 5 kJ more than that.", "volume_cubic_angstrom_per_atom": 12.439, "density_g_per_cm3": 8.605, "structure_before_relaxing": {"cell_angstrom": [[2.945, 0.0, 0.0], [0.0, 2.945, 0.0], [0.0, 0.0, 2.945]], "symbols": ["Cu", "Zn"], "fractional_positions": [[0.0, 0.0, 0.0], [0.5, 0.5, 0.5]]}, "structure_after_relaxing": {"cell_angstrom": [[2.9193, 0.0, 0.0], [0.0, 2.9193, 0.0], [0.0, 0.0, 2.9193]], "symbols": ["Cu", "Zn"], "fractional_positions": [[0.0, 0.0, 0.0], [0.5, 0.5, 0.5]]}, "hill_moduli_GPa": {"young": 101.1, "bulk": 134.5, "shear": 36.8}, "elastic_constants_in_the_relaxed_structures_axes_GPa": [[142.2, 130.6, 130.6, 0.0, 0.0, 0.0], [130.6, 142.2, 130.6, 0.0, 0.0, 0.0], [130.6, 130.6, 142.2, 0.0, 0.0, -0.0], [0.0, 0.0, 0.0, 96.5, 0.0, 0.0], [0.0, 0.0, 0.0, 0.0, 96.5, 0.0], [0.0, 0.0, -0.0, 0.0, 0.0, 96.5]], "elasticity": "Voigt order xx, yy, zz, yz, xz, xy, with engineering shears, from stresses under strains of about 1% with the atoms relaxed. The moduli are Hill's means for random grains.", "run_times": ["r²SCAN relaxation of the cell, 2 runs (2 atoms): 9 to 12 s each on 4 vCPUs (Intel Xeon).", "r²SCAN relaxation in a strained cell, 3 runs (2 atoms): 18 to 33 s each on 4 vCPUs (Intel Xeon).", "r²SCAN bands in the DFT code (2 atoms): 4 s on 16 vCPUs (AMD EPYC)."]}